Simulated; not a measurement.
{"formula": "Ba2CdS3", "space_group": "Pnma", "property": "relaxed structure and formation energy", "method": {"name": "r²SCAN+rVV10", "program": "dft", "known_error": "On compounds with a large volume per atom in our tests, it missed measured formation enthalpies by 0.06 eV per atom and volumes by 1.7% on average. Its competing phases and elements may have used any of our builds. Put on one zero, their energies agreed within 0.13 meV per atom in nine of ten, but about one magnetic run in fifty ended in another state."}, "notes": ["A learned potential took the relaxation's first steps, and DFT finished it. No distortion of lower symmetry was looked for, except any that an order of spins or orbitals brings, so the crystal may be unstable against one.", "The hull is built from a list of measured and predicted phases of these elements, in the same method. Most of those were relaxed by a learned potential and then loosely by DFT, which in a few left the potential's cell as it was.", "A label such as Ba1 counts that element's sites, in the structure's order.", "The formation energy is relative to bcc Ba, hcp Cd and orthorhombic S₈.", "Our list of phases has no other structure of this formula, so none was compared.", "The gap in r²SCAN+rVV10 is typically 20 to 30% too narrow, by our tests."], "values": {"formation_energy_eV_per_atom": -1.934, "energy_above_hull_meV_per_atom": 0, "cohesive_energy_eV_per_atom": 4.44, "band_gap_eV": 2.56, "gap_is_direct": true, "least_direct_gap_eV": 2.56, "density_g_per_cm3": 4.8, "volume_Å3_per_atom": 27.88, "magnetic_order": "none", "dimensions_of_bonding": 3, "is_polar": false, "nearest_neighbours_Å": {"Cd–S": 2.52, "Ba–S": 3.11}, "neighbours": {"Ba1": "7 S at 3.20 to 3.32 Å", "Ba2": "7 S at 3.11 to 3.45 Å", "Cd": "4 S (1 at 2.52, 1 at 2.55 and 2 at 2.56 Å) [CdS₄ tetrahedron, angles 101 to 116°]", "S1": "2 Cd at 2.56 Å (116° apart) and 4 Ba (2 at 3.24, 1 at 3.32 and 1 at 3.45 Å)", "S2": "1 Cd at 2.55 Å and 5 Ba (1 at 3.19, 2 at 3.20 and 2 at 3.21 Å)", "S3": "1 Cd at 2.52 Å and 5 Ba (2 at 3.11, 1 at 3.22 and 2 at 3.30 Å)"}, "shortest_distances_of_other_pairs_Å": {"Ba–Cd": 3.74}, "lowest_mixture_of_other_formulas": [{"formula": "BaCdS2", "space_group": "Pnma", "share_of_atoms": 0.667, "formation_energy_eV_per_atom": -1.634, "structure_is_from": "the Materials Project"}, {"formula": "BaS", "space_group": "Fm-3m", "share_of_atoms": 0.333, "formation_energy_eV_per_atom": -2.448, "structure_is_from": "the Materials Project"}], "energy_above_that_mixture_meV_per_atom": -28}, "measured": ["Measured at an unlisted temperature: a = 8.915 Å, b = 4.336 Å and c = 17.244 Å (Iglesias et al., Journal of Solid State Chemistry 9, 6, 1974; COD 1540138). The relaxed volume is 0.4% larger. In the measured cell, the relaxed fractional coordinates put every atom within 0.05 Å of its measured place.", "Measured: volume 27.77 Å³/atom (diffraction)."], "structure": {"cell": {"a": 8.924, "b": 4.345, "c": 17.258}, "sites": [["Ba", "4c", 0.0785, 0.25, 0.2145], ["Ba", "4c", 0.2361, 0.25, 0.9578], ["Cd", "4c", 0.1215, 0.25, 0.6311], ["S", "4c", 0.0149, 0.25, 0.4038], ["S", "4c", 0.1847, 0.25, 0.775], ["S", "4c", 0.3803, 0.25, 0.5722]], "relaxed_in": "r²SCAN+rVV10", "before_relaxation": {"source": "a measured one from the Crystallography Open Database", "space_group": "Pnma", "cell": {"a": 8.915, "b": 4.336, "c": 17.244}, "sites": [["Ba", "4c", 0.0797, 0.25, 0.2151], ["Ba", "4c", 0.2351, 0.25, 0.9575], ["Cd", "4c", 0.1218, 0.25, 0.6307], ["S", "4c", 0.0162, 0.25, 0.4046], ["S", "4c", 0.183, 0.25, 0.7741], ["S", "4c", 0.3758, 0.25, 0.5717]]}}, "notes_on_the_results": {"notes": ["Through its 7 S, Ba1 shares faces with 2 Ba, edges with 7 Ba and 4 Cd, and corners with 7 Ba. Through its 7 S, Ba2 shares edges with 11 Ba and 3 Cd, and corners with 3 Ba and 4 Cd. Through its 4 S, Cd shares edges with 7 Ba, and corners with 4 Ba and 2 Cd (Cd–S–Cd 116°).", "The relaxed crystal is itself among the listed phases, one from the Materials Project, and the Materials Project or the COD lists a sample in its space group.", "No moments survive from a start with parallel spins.", "The band gap is direct, at Γ."]}, "run_times": {"relaxation_and_ground_state": ["r²SCAN+rVV10 single point, 2 runs (24 atoms): 13 s (16 k-points, spin-polarised) and 22 s (72 k-points) on 16 vCPUs (AMD EPYC).", "r²SCAN+rVV10 relaxation (24 atoms, 16 k-points, 5 steps): 14 s on 16 vCPUs (AMD EPYC).", "r²SCAN+rVV10 single point with band energies (24 atoms, 16 k-points, bands at 32 k-points): 17 s on 16 vCPUs (AMD EPYC).", "r²SCAN+rVV10 single point with band energies (24 atoms, 16 k-points, bands at 4 k-points): 18 s on 4 vCPUs (AMD EPYC).", "Together these used 19 vCPU-minutes."]}}